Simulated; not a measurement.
{"formula": "Ba2YbCu3O7", "space_group": "Pmmm", "property": "Bader charges", "method": {"name": "r²SCAN, with Bader's analysis of the density", "program": "our DFT code", "known_error": "In our tests on over 100 crystals, our DFT code's and VASP's mean charges of an element differed by 0.01 e in the median, and by about 0.3 e at most, in perchlorates, where our DFT code's match a calculation with all the electrons."}, "notes": ["Sites are numbered by element in the order of the structure's list, and are given only where an element's atoms differ by 0.05 e or more.", "A Bader charge is not an oxidation state: in a salt it's usually smaller, and in an alloy it also counts how the atoms share the space.", "Our own script averages the atoms' charges, and gives any maximum of the density on a bond between two like atoms of a non-metal or metalloid to those atoms.", "Electrons between the atoms, as in an electride, count as an atom's unless the density has a maximum there.", "The values leave out spin–orbit coupling.", "The remaining notes are on the crystal's structure and ground state.", "r²SCAN binds trivalent Yb too weakly, by about 0.6 eV for each Yb atom beyond its usual error, and divalent YbCl₂ by 0.4, in our tests against measurement. It also puts Yb's filled 4f levels too high, which narrows the gap of a compound of divalent Yb or closes it. r²SCAN binds monovalent Cu in oxides too weakly against divalent Cu and the metal, by about 0.1 eV for each Cu atom in our test against measurement. So it makes Cu₂O unstable against CuO and Cu, though the real one is stable.", "r²SCAN can give a metal moments that are too large, or that the real one lacks, and can choose the wrong order."], "caution": "The crystal's structure or ground state is in some doubt; see the notes after the results.", "structure": {"cell": {"a": 3.801, "b": 3.858, "c": 11.616}, "sites": [["Ba", "2q", 0, 0, 0.3173], ["Yb", "1a", 0, 0, 0], ["Cu", "1h", 0.5, 0.5, 0.5], ["Cu", "2t", 0.5, 0.5, 0.1427], ["O", "1d", 0.5, 0, 0.5], ["O", "2r", 0, 0.5, 0.1197], ["O", "2s", 0.5, 0, 0.12], ["O", "2t", 0.5, 0.5, 0.3406]], "relaxed_in": "r²SCAN", "starting_structure": "a calculated one from the Open Quantum Materials Database"}, "values": {"mean_charges_e": {"Ba": 1.55, "Yb": 2.14, "Cu": 1.12, "O": -1.23}, "charges_of_unlike_sites_e": {"Cu1": 1.08, "Cu2": 1.14, "O1": -1.16, "O2": -1.24, "O3": -1.24, "O4": -1.24}, "mean_basin_volumes_Å3": {"Ba": 21.7, "Yb": 11.8, "Cu": 10.3, "O": 12.0}}, "ground_state": {"method": "r²SCAN", "program": "our DFT code", "energy_above_hull_meV_per_atom": 9, "magnetic_order": "antiferromagnetic"}, "notes_on_the_results": {"notes": ["The remaining notes are on the crystal's structure and ground state.", "With an open 4f shell on Yb, the crystal may really have a gap: in our tests r²SCAN left none in NaYbS₂, to which HSE06 gave 2.2 eV.", "Spin–orbit coupling takes the ground state's density of states at the Fermi level from 0.20 to 0.13 per eV per atom."]}, "run_times": {"this_property": ["Our DFT code, r²SCAN single point with Bader charges (26 atoms, 300 k-points, spin-polarised): 3.8 min on 16 vCPUs (AMD EPYC)."]}}